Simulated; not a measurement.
{"formula": "CsLiSrBr4", "space_group": "P2_1/m", "property": "spin–orbit splittings at the band edges", "method": {"name": "r²SCAN with spin–orbit coupling", "program": "dft", "known_error": "In our tests on 11 semiconductors with no atom heavier than tellurium, r²SCAN's split-off energies were typically 5% under the measured ones (in Carrier and Wei, arXiv:cond-mat/0403409), while its gaps are usually too narrow, and its spin splittings have had only one test against measurement (Sakano et al., arXiv:1205.3005)."}, "notes": ["The bands, and so the gap, were made self-consistent with spin–orbit coupling, with no atom moved.", "The crystal has an inversion, which with time reversal keeps every level twofold, so no band's spins are split.", "The remaining notes are on the crystal's structure and ground state.", "The gap of a halide in r²SCAN+rVV10 is typically 25 to 35% too narrow, by our tests."], "values": {"r²SCAN_gap_without_the_coupling_eV": 4.97, "r²SCAN_gap_with_the_coupling_eV": 4.89, "valence_top_at": "Γ", "conduction_bottom_at": "Γ", "valence_spin_splitting_meV": 0, "valence_spin_splitting_coefficient_α_eV_Å": 0, "conduction_spin_splitting_meV": 0, "conduction_spin_splitting_coefficient_α_eV_Å": 0}, "structure": {"cell": {"a": 6.969, "b": 7.304, "c": 9.746, "beta": 110.77}, "sites": [["Cs", "2e", 0.2485, 0.25, 0.4399], ["Li", "2e", 0.7124, 0.25, 0.816], ["Sr", "2e", 0.2728, 0.25, 0.948], ["Br", "2e", 0.9052, 0.25, 0.6503], ["Br", "2e", 0.9334, 0.25, 0.0738], ["Br", "4f", 0.4719, 0.5072, 0.785]], "relaxed_in": "r²SCAN+rVV10", "starting_structure": "a calculated one from the Alexandria database"}, "ground_state": {"method": "r²SCAN+rVV10", "program": "dft", "energy_above_hull_meV_per_atom": 25, "magnetic_order": "none"}, "notes_on_the_results": {"notes": ["Without the coupling, neither edge is a threefold level that lies clear of the other bands, so no split-off energy is given."]}, "run_times": {"this_property": ["r²SCAN single point (14 atoms, 24 k-points): 14 s on 4 vCPUs (Intel Xeon).", "r²SCAN single point (14 atoms, 90 k-points): 10 s on 16 vCPUs (Intel Xeon).", "r²SCAN single point with band energies (14 atoms, 24 k-points, bands at 73 k-points): 30 s on 16 vCPUs (Intel Xeon).", "r²SCAN single point with band energies (14 atoms, 24 k-points, bands at 5 k-points): 14 s on 4 vCPUs (Intel Xeon).", "r²SCAN+SOC single point with band energies (14 atoms, 24 k-points, with a search for the band edges over many further k-points): 18 s on 16 vCPUs (Intel Xeon).", "Together these used 17 vCPU-minutes."]}}